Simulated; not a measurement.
{"formula": "CeRu4P12", "space_group": "Im-3", "property": "the band gap in the modified Becke–Johnson potential, a semilocal stand-in for a hybrid", "method": {"name": "the mBJ potential, starting from the crystal as relaxed in r²SCAN", "program": "VASP 6.6.1", "run_in": "mBJ", "in_general": "Tran and Blaha's potential (2009) is made for gaps. It is self-consistent on the ground state's structure and magnetic order, without spin–orbit coupling. In our tests against measured gaps, it erred by 0.2 eV without bias for 29 common s–p semiconductors, where r²SCAN was 0.55 too low. mBJ averaged 0.7 too low for wide-gap insulators, 0.4 for empty d shells and 1.3 for copper(I). Open d shells can be far off. VASP gives the potential and its levels, and our own scripts find the band edges.", "caveats": ["In an insulator, potentials of this kind put the f levels of Ce too near the Fermi level. So a real gap that involves them usually comes out too small, and is often missing where the shell holds electrons. With a partly filled shell mBJ's gap can also depend on the program. In our four tests, VASP and an all-electron code differed by 0.2 eV with Gd, and by 0.6 to 1.2 with Eu or Np, in both directions.", "The authors of mBJ fitted its two parameters to the measured band gaps of 23 solids, and this crystal may have been among them."]}, "notes": ["In an insulator, potentials of this kind put the f levels of Ce too near the Fermi level. So a real gap that involves them usually comes out too small, and is often missing where the shell holds electrons. With a partly filled shell mBJ's gap can also depend on the program. In our four tests, VASP and an all-electron code differed by 0.2 eV with Gd, and by 0.6 to 1.2 with Eu or Np, in both directions."], "structure": {"cell": {"a": 8.065}, "sites": [["Ce", "2a", 0, 0, 0], ["Ru", "8c", 0.25, 0.25, 0.25], ["P", "24g", 0, 0.1436, 0.3567]], "relaxed_in": "r²SCAN", "starting_structure": "a calculated one from the Materials Project"}, "values": {"band_gap_in_mBJ_in_eV": 0.29, "excess_of_the_least_direct_gap_over_the_band_gap_in_mBJ_in_eV": 0.08}, "notes_on_the_results": {"notes": ["Band gap in mBJ, by VASP, on the structure and in the magnetic order that r²SCAN gave: 0.29 eV, indirect. The least direct gap is 0.38 eV. That is in the zone of the magnetic cell, which is twice as large as the crystal's primitive cell and folds its bands.", "The potential's strength c, which follows from the cell's mean of |∇ρ|/ρ, is 1.16. Becke and Johnson's own potential has c = 1.", "Band gap in r²SCAN itself, by our DFT code in the ground state: 0.41 eV, indirect.", "Moments within atomic spheres in mBJ: Ce 0.63 μB (r²SCAN has 0.69)."]}, "run_times": {"this_calculation": ["VASP, mBJ ground state and band-edge search, including its r²SCAN start (34 atoms, 54 k-points, spin-polarised): 70 min on 16 vCPUs (AMD EPYC)."]}}